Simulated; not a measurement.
{"material": "amorphous SiO₂/largely crystalline HfO₂ with an oxide layer of 50% Dy and 50% Gd, at 3.6×10¹⁴ cations/cm²", "family": "thinner and thicker dipole layers between amorphous silica and largely crystalline hafnia", "design": {"dopant": "Dy", "codopant": "Gd", "share": 50, "cations": 4}, "added_cations_1e14_per_cm2": {"Dy": 1.81, "Gd": 1.81}, "method": "Learned potentials made this structure. NEP89 quenched the two films, and PET-MAD relaxed them, and then, with every mass set to 25 u, melted the middle of the stack at 5000 K, held it at 3200 K for 4.5 ps, cooled it to 1400 K in 9 ps and then to 100 K, and relaxed it. r²SCAN in VASP at 420 eV (PAW, Γ point, dipole correction) then relaxed it for up to 12 steps, towards 0.12 eV/Å. Atoms tagged 0 stayed where the potentials put them, and those tagged 2 moved as one body. A threshold shift is the vacuum step of a blank, which is the same stack with a layer of HfO₂, less this stack's. The learned potential is poor for open 4f shells, so it melted Y in place of Dy, and only the DFT relaxation tells the two apart. There Dy is trivalent, with its 4f electrons held in the core, so their levels are left out of the gap. The learned potential is poor for open 4f shells, so it melted Y in place of Gd, and only the DFT relaxation tells the two apart. There Gd is trivalent, with its 4f electrons held in the core, so their levels are left out of the gap. Our DFT code has no PAW file of Eu, Gd or Yb with 4f in the core, so VASP calculated these cells. The undoped ones are our DFT code's. The blank's layer has as many cations as this one. What HSE06 adds to the blank is taken from a blank with eight. No cell was tested for whether bonds still join the silica to the hafnia.", "check_against_measurements": "At this dose the method failed its check. With La, Al and Y, mean shifts from the blank were 0.165 V off, where predicting no shift gives 0.166, though the three came out in the measured order. From the stack with no layer, which wasn't the check's zero, they were 0.05 V off. The measured values were interpolated or scaled from other doses, and the other elements and quantities are unchecked at this one. Measured with Dy alone, in other stacks: about −0.25 V from a 1 nm cap, of which an unknown share reached the interface (Van Elshocht et al., Journal of Vacuum Science and Technology B 27, 209, 2009). Measured with Gd alone, in other stacks: about −0.35 V from a cap of unknown dose, though +0.11 V without the gate's silicon overlayer (Caraveo-Frescas et al., Applied Physics Letters, 2012).", "limits": "There is no silicon channel, gate metal or fixed charge, and the layer was put at the interface by hand. The potentials have no explicit long-range electrostatics. PET-MAD's energies favour large dipoles more than r²SCAN's do, so it probably exaggerates differences between layers. The slab's free faces can set its gap. The melt's height is fixed by an assumed volume for each oxide, which the added thickness mostly repeats.", "note": "This is one small glass. Its step scatters from glass to glass by 0.6 to 1.2 V, depending on the layer, so only the mean of many is a prediction. A state's shares are of its weight inside VASP's PAW spheres, and another division would give other shares.", "caution": "Some of these results are doubtful; see the notes after them.", "zero_of_the_shifts": "The blank only adds HfO₂ to HfO₂, which should shift nothing, yet its vacuum step lies 0.21 ± 0.05 V from that of the stack with no layer, for an unknown cause. So the zero of these shifts is unsure by about that much, and those from the blank were mostly more negative than the measured ones.", "threshold_shift_of_all_cells_V": {"mean": -0.305, "standard_error": 0.072, "cells": 127, "mean_from_the_stack_with_no_layer": -0.09}, "r2SCAN": {"vacuum_step_hafnia_less_silica_eV": -1.223, "slab_gap_eV": 3.684, "highest_filled_state_shares": {"O": 0.93, "Si": 0.0, "Hf": 0.04, "Dy": 0.01, "Gd": 0.01}, "lowest_empty_state_shares": {"O": 0.24, "Si": 0.0, "Hf": 0.75, "Dy": 0.0, "Gd": 0.01}, "threshold_shift_V": -0.106, "largest_force_left_eV_per_angstrom": 0.337, "dopants": {"Dy": {"effective_coordination_number": 5.54, "oxygen_bond_angstrom": 2.31, "share_of_its_oxygens_on_Si": 0.55, "share_of_its_oxygens_on_Hf": 0.73}, "Gd": {"effective_coordination_number": 5.75, "oxygen_bond_angstrom": 2.298, "share_of_its_oxygens_on_Si": 0.5, "share_of_its_oxygens_on_Hf": 0.75}}, "Si_O_Si_bridges": 43, "oxygens_on_one_Si": 10, "O_O_bonds": 0}, "structure_from_the_learned_potentials": {"cell_angstrom": [10.5, 10.5, 28.0], "elements": "O Si O O Si O O O Si O O O Si Si O O Si O O Si Si Si O O O O O O O Si Si O O Si O Si Si O Si O O O O O O O Si O O Si O Si O Si O Si O O O Si O O O Si O O Si Si O O O O O O Hf O O Hf O Hf O Hf O O Hf O O O O O O Hf O O Hf Hf O O Hf O Hf O O O O O O Hf Hf Hf O Hf O Hf Hf O Hf O O O O Hf O O O Hf Hf O O Hf O O O Hf O O Hf O O O Hf O O O Dy Gd O O O O Dy O O Gd", "tags": "1110100111100111100000000110110111001101000010001111101001101001000010112221222212112121221121211111221121111122211211221122122112221211122212211111111111", "positions_angstrom": [[0.072, 7.336, 12.154], [9.726, 8.717, 12.265], [5.972, 6.12, 9.374], [5.727, 4.44, 7.543], [3.108, 7.684, 11.391], [9.86, 3.636, 6.143], [4.069, 10.345, 7.882], [7.266, 7.994, 10.593], [2.203, 1.97, 11.179], [6.85, 3.71, 9.817], [6.31, 6.474, 12.593], [3.89, 1.062, 5.539], [5.192, 7.603, 6.327], [6.496, 1.477, 13.096], [0.76, 5.4, 10.519], [3.213, 5.736, 9.289], [1.668, 6.277, 9.51], [2.062, 2.992, 5.892], [9.553, 6.292, 6.301], [6.739, 4.906, 8.7], [4.602, 10.347, 6.336], [10.162, 10.208, 6.769], [0.714, 2.523, 8.079], [4.682, 3.587, 5.455], [3.867, 2.398, 7.798], [8.304, 8.255, 12.948], [2.297, 1.462, 12.683], [0.279, 1.008, 5.972], [8.705, 1.931, 9.431], [8.429, 8.605, 9.64], [3.622, 2.554, 6.178], [1.905, 7.721, 10.271], [4.967, 0.81, 12.985], [6.916, 7.9, 12.19], [6.201, 0.14, 6.504], [4.479, 6.776, 9.171], [10.239, 5.791, 11.757], [0.712, 1.7, 10.471], [4.22, 1.172, 8.824], [3.281, 1.25, 10.125], [7.399, 4.626, 5.567], [4.439, 8.884, 5.629], [8.222, 4.952, 8.014], [5.248, 6.187, 5.532], [5.842, 1.346, 9.266], [1.017, 6.368, 8.008], [5.783, 4.693, 5.95], [9.318, 7.638, 8.637], [3.469, 4.197, 13.873], [3.418, 4.586, 12.244], [3.252, 8.976, 12.351], [4.482, 9.691, 13.185], [10.438, 9.778, 13.198], [8.778, 4.847, 6.467], [5.838, 8.993, 12.7], [7.301, 9.563, 7.007], [8.658, 9.953, 6.228], [2.579, 3.584, 11.285], [10.354, 4.987, 13.192], [10.303, 7.266, 7.392], [7.065, 1.927, 11.565], [10.142, 0.188, 8.323], [4.367, 7.405, 7.698], [7.142, 2.074, 9.924], [7.586, 9.566, 8.609], [0.325, 8.695, 6.739], [10.347, 1.604, 9.09], [0.586, 2.57, 6.464], [3.031, 6.214, 12.158], [6.732, 8.081, 6.604], [9.427, 9.293, 10.732], [4.424, 7.78, 10.423], [8.752, 9.442, 20.531], [5.253, 6.719, 20.73], [1.754, 8.193, 22.116], [7.646, 8.312, 17.841], [3.495, 1.797, 22.539], [10.499, 0.357, 21.009], [5.246, 4.19, 20.533], [10.5, 5.606, 21.016], [10.137, 8.131, 18.156], [5.255, 8.192, 22.12], [3.548, 4.748, 18.709], [8.998, 2.975, 14.91], [7.001, 0.355, 21.017], [10.393, 0.485, 18.821], [6.998, 1.795, 22.545], [6.122, 3.003, 18.05], [0.003, 9.488, 22.483], [1.751, 6.718, 20.728], [8.409, 4.511, 16.944], [8.872, 6.464, 17.952], [1.749, 1.469, 20.724], [5.575, 1.533, 15.908], [8.747, 2.942, 22.12], [1.327, 0.846, 17.124], [4.841, 9.624, 17.461], [10.001, 10.078, 16.292], [3.763, 8.243, 16.163], [7.468, 5.151, 14.301], [1.747, 2.941, 22.117], [7.006, 9.488, 22.493], [3.178, 2.134, 16.955], [7.626, 0.696, 13.879], [3.502, 7.049, 22.539], [3.468, 1.138, 19.041], [1.233, 1.463, 15.304], [5.412, 4.949, 17.996], [7.108, 2.894, 15.898], [5.318, 5.402, 14.184], [10.499, 1.794, 22.541], [3.5, 5.606, 21.014], [8.752, 6.719, 20.729], [5.156, 1.191, 17.787], [2.575, 3.0, 18.835], [8.75, 1.472, 20.727], [0.527, 8.221, 16.435], [4.73, 7.061, 14.879], [3.505, 9.491, 22.491], [0.004, 7.046, 22.544], [9.692, 6.65, 16.032], [8.774, 10.146, 18.02], [5.258, 9.439, 20.534], [5.251, 1.468, 20.731], [7.004, 5.871, 18.886], [8.754, 8.192, 22.117], [7.0, 5.604, 21.018], [10.173, 5.358, 18.9], [6.321, 2.944, 13.825], [3.5, 0.355, 21.014], [6.99, 4.237, 22.494], [1.757, 9.44, 20.53], [2.129, 7.164, 16.066], [5.247, 2.943, 22.119], [6.826, 0.104, 18.857], [0.834, 2.772, 18.044], [5.862, 8.471, 18.661], [8.741, 4.191, 20.536], [7.004, 7.045, 22.545], [1.747, 4.19, 20.534], [9.28, 4.95, 14.874], [10.492, 4.237, 22.49], [3.496, 4.24, 22.491], [4.829, 7.057, 17.69], [3.346, 1.924, 14.558], [7.175, 4.446, 12.016], [2.113, 9.553, 16.915], [8.318, 1.55, 17.157], [5.007, 4.501, 12.01], [8.768, 5.52, 11.198], [9.745, 0.868, 14.414], [3.944, 9.749, 14.712], [5.608, 4.539, 16.045], [9.232, 3.19, 18.513]]}, "structure_after_r2SCAN": {"cell_angstrom": [10.5, 10.5, 28.0], "elements": "O Si O O Si O O O Si O O O Si Si O O Si O O Si Si Si O O O O O O O Si Si O O Si O Si Si O Si O O O O O O O Si O O Si O Si O Si O Si O O O Si O O O Si O O Si Si O O O O O O Hf O O Hf O Hf O Hf O O Hf O O O O O O Hf O O Hf Hf O O Hf O Hf O O O O O O Hf Hf Hf O Hf O Hf Hf O Hf O O O O Hf O O O Hf Hf O O Hf O O O Hf O O Hf O O O Hf O O O Dy Gd O O O O Dy O O Gd", "tags": "1110100111100111100000000110110111001101000010001111101001101001000010112221222212112121221121211111221121111122211211221122122112221211122212211111111111", "positions_angstrom": [[-0.025, 7.047, 12.142], [9.668, 8.426, 12.371], [5.965, 6.115, 9.381], [5.727, 4.44, 7.543], [3.065, 7.647, 11.359], [9.86, 3.636, 6.143], [4.069, 10.345, 7.882], [7.202, 8.065, 10.558], [2.168, 1.924, 11.151], [6.807, 3.651, 9.738], [6.198, 6.408, 12.42], [3.89, 1.062, 5.539], [5.192, 7.603, 6.327], [6.567, 1.352, 12.952], [0.707, 5.271, 10.375], [3.219, 5.718, 9.28], [1.663, 6.217, 9.482], [2.062, 2.992, 5.892], [9.553, 6.292, 6.301], [6.739, 4.906, 8.7], [4.602, 10.347, 6.336], [10.162, 10.208, 6.769], [0.714, 2.523, 8.079], [4.682, 3.587, 5.455], [3.867, 2.398, 7.798], [8.203, 8.034, 12.953], [2.174, 1.386, 12.65], [0.279, 1.008, 5.972], [8.71, 1.943, 9.355], [8.439, 8.598, 9.658], [3.622, 2.554, 6.178], [1.83, 7.647, 10.282], [4.998, 0.759, 12.823], [6.822, 7.847, 12.123], [6.201, 0.14, 6.504], [4.479, 6.776, 9.171], [10.051, 5.61, 11.477], [0.666, 1.661, 10.483], [4.22, 1.172, 8.824], [3.255, 1.223, 10.11], [7.399, 4.626, 5.567], [4.439, 8.884, 5.629], [8.222, 4.952, 8.014], [5.248, 6.187, 5.532], [5.833, 1.302, 9.213], [1.017, 6.368, 8.008], [5.783, 4.693, 5.95], [9.318, 7.638, 8.637], [3.425, 4.17, 13.769], [3.402, 4.522, 12.142], [3.185, 8.963, 12.278], [4.429, 9.689, 13.081], [10.411, 9.223, 13.583], [8.778, 4.847, 6.467], [5.778, 8.93, 12.68], [7.301, 9.563, 7.007], [8.658, 9.953, 6.228], [2.514, 3.531, 11.23], [9.954, 4.603, 12.776], [10.303, 7.266, 7.392], [7.103, 1.844, 11.442], [10.142, 0.188, 8.323], [4.367, 7.405, 7.698], [7.138, 2.04, 9.828], [7.586, 9.566, 8.609], [0.325, 8.695, 6.739], [10.347, 1.604, 9.09], [0.586, 2.57, 6.464], [3.046, 6.16, 12.093], [6.732, 8.081, 6.604], [9.449, 9.152, 10.874], [4.377, 7.798, 10.395], [8.574, 9.466, 20.144], [5.074, 6.743, 20.343], [1.575, 8.217, 21.729], [7.423, 8.301, 17.488], [3.316, 1.821, 22.153], [10.321, 0.38, 20.623], [5.068, 4.213, 20.146], [10.321, 5.629, 20.63], [9.866, 8.274, 17.498], [5.077, 8.216, 21.733], [3.367, 4.87, 18.462], [8.992, 2.882, 14.741], [6.822, 0.379, 20.63], [10.191, 0.482, 18.528], [6.82, 1.818, 22.158], [6.081, 3.006, 17.804], [-0.176, 9.512, 22.096], [1.572, 6.742, 20.341], [8.343, 4.513, 16.617], [8.742, 6.53, 17.533], [1.571, 1.493, 20.337], [5.521, 1.451, 15.689], [8.568, 2.965, 21.734], [1.147, 0.658, 17.018], [4.657, 9.643, 17.187], [9.938, 10.322, 16.023], [3.554, 8.219, 15.913], [7.362, 5.085, 14.137], [1.569, 2.965, 21.73], [6.828, 9.512, 22.106], [3.411, 2.561, 16.755], [7.783, 0.569, 13.615], [3.324, 7.073, 22.153], [3.157, 1.012, 18.563], [1.354, 1.441, 15.235], [5.242, 4.899, 17.744], [7.042, 2.85, 15.708], [5.214, 5.432, 14.029], [10.321, 1.818, 22.154], [3.322, 5.63, 20.628], [8.573, 6.743, 20.342], [5.038, 1.221, 17.55], [2.473, 3.054, 18.446], [8.571, 1.496, 20.341], [0.297, 8.312, 15.678], [4.624, 7.107, 14.651], [3.326, 9.515, 22.104], [-0.174, 7.07, 22.157], [9.58, 6.617, 15.607], [8.603, 10.077, 17.677], [5.08, 9.463, 20.148], [5.072, 1.492, 20.344], [6.844, 5.881, 18.508], [8.575, 8.216, 21.731], [6.822, 5.628, 20.631], [10.027, 5.467, 18.534], [6.367, 2.802, 13.684], [3.322, 0.379, 20.627], [6.812, 4.261, 22.107], [1.578, 9.464, 20.143], [1.888, 7.24, 15.444], [5.068, 2.967, 21.732], [6.684, 0.096, 18.533], [0.763, 2.722, 17.682], [5.652, 8.446, 18.323], [8.563, 4.215, 20.149], [6.826, 7.069, 22.158], [1.569, 4.214, 20.147], [9.179, 4.861, 14.629], [10.314, 4.261, 22.104], [3.317, 4.264, 22.104], [4.581, 7.058, 17.401], [3.392, 1.93, 14.49], [7.186, 4.382, 11.927], [1.915, 9.428, 16.618], [8.149, 1.555, 16.927], [4.979, 4.378, 11.893], [8.602, 5.577, 10.811], [9.946, 0.957, 14.116], [3.849, 9.812, 14.58], [5.531, 4.539, 15.817], [9.152, 3.172, 18.198]]}, "notes_on_the_results": {"known_limit": "Where our DFT code holds a lanthanide's 4f shell in the core, it uses pslibrary's PAW files with an added f projector. That projector was set by agreement with VASP, so a repeat in VASP isn't wholly independent. "}, "run_times": ["melt and quench of 2 cells with the learned potential PET-MAD, 64 runs (154 atoms): 1,922 to 4,210 s each on 4 vCPUs (AMD EPYC, Intel Xeon).", "r²SCAN relaxation in VASP, 128 runs (154 atoms): 624 to 10,352 s each on 16 vCPUs (AMD EPYC, Intel Xeon).", "HSE06 single point in VASP, 4 runs (154 atoms): 999 to 1,909 s each on 16 vCPUs (AMD EPYC, Intel Xeon)."]}